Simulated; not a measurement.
{"material": "amorphous Ge₃₇Te₃₈Se₂₅", "family": "selector and phase-change alloys", "design": {"base": "Ge", "second": "Se", "second_percent": 25, "third": "Te", "third_percent": 38, "fourth": null, "fourth_percent": 0}, "nominal_atomic_percent": {"Ge": 37.0, "Se": 25.0, "Te": 38.0}, "method": "A learned potential (a NEP) cooled 6 melts of about 100 atoms (starting temperature 1200 K) at 0.7 K/ps, under 0.3 GPa, and another, PET-MAD, annealed them. r²SCAN+rVV10 then relaxed each glass's atoms and volume at 0 K. The melts were cooled under a load, which was chosen to bring six trial glasses near their measured densities. So fast a quench leaves more disorder than a real glass has, and the composition may really crystallise or unmix. The cells were relaxed in r²SCAN+rVV10 at one k-point, without spin, first by VASP and then more tightly by our DFT code, which moved a cell's atoms by up to 1.06 Å. The density, the neighbours, the spectrum and HSE06's levels are our DFT code's, of the cells as it left them. The moduli, the formation energy and any dielectric constant are VASP's, of the cells as VASP had left them. A cell counts as relaxed if no force is over 0.15 eV/Å. A learned potential proposes how the ions follow a strain or a field, and directions in which it slides are pinned. That can leave one cell's modulus a fifth too high. The moduli are Voigt's averages, an upper bound. Neighbours are counted within 0.4 Å of the sum of their covalent radii but not across four-membered rings, and their means are over the atoms. The mean bond length averages each kind of bond's median. The formation energy is from the elements' crystals and molecules, whose runs had their own cutoff and k-meshes, with no correction. The electrons' responses are plain r²SCAN's. The spectrum is our DFT code's, of independent electrons on a 2×2×2 mesh, with the empty bands raised by HSE06's shift. Tauc's line is fitted where α is 100,000 to 400,000 per cm. The index is at 1550 nm, from that spectrum alone. The index leaves out the defects' absorption, below the Tauc gap or under 0.25 eV in r²SCAN. From that cut up to the foot of the range of Tauc's fit, or to 0.2 eV above the cut if that is higher, ε₂ is capped by a curve of Tauc's form, (1 − cut/E)², which is scaled to meet the spectrum there, so that ε₂ falls to zero with no step. That shape is a choice. The index's standard error holds the cut and the cap still. A nearly gapless cell's index can be a fifth from the others'. In plain r²SCAN the mean gap of the cells is 0.57 eV at Γ, but 0.48 eV on the spectrum's mesh, so a gap at Γ can overstate a cell's band gap.", "check_against_measurements": {"summary": "Against measurements on chalcogenide films and glasses, this method's mean error, and its root-mean-square error in a change, were: density 3% low and 4% (32 cases, and 1 with no value); Young's modulus 14% low and 20% (32 cases); index 7% high and 11% (18 cases); dielectric constant κ 4% high and 24% (8 cases, and 2 with no value); Tauc gap 22% low and 29% (27 cases). Over amorphous materials of all sorts, they were 1% high and 2% for 50 bond lengths, and 1% high and 13% for 53 coordination numbers. Between like materials the Tauc gap did no better than predicting no change. There were too few cases to judge dielectric constant κ. No formation energy or thermal conductivity was compared. The check didn't have the cap on the spectrum, or our DFT code's relaxation, spectra and levels, so the errors with those are untested.", "properties": {"density": {"bar": "met", "least_change_taken_as_resolved": "10%"}, "Young's modulus": {"bar": "missed, with an error in a change of 20%, against a bar of 13% and 44% for predicting no change", "least_change_taken_as_resolved": "22%"}, "refractive index": {"bar": "missed, with an error in a change of 11%, against a bar of 3.5% and 22% for predicting no change", "least_change_taken_as_resolved": "13%"}, "mean bond length": {"bar": "missed, with an error in a change of 2.7% among films, against a bar of 2% and 22% for predicting no change", "least_change_taken_as_resolved": "4%"}, "mean coordination number": {"bar": "missed, with an error in a change of 13% (15% among films), against a bar of 10% and 69% for predicting no change", "least_change_taken_as_resolved": "17%"}}, "failed": {"Tauc gap, between like materials": "an error in a change of 29%, against a bar of 9% and 24% for predicting no change"}}, "density_g_per_cm3": {"mean": 5.04, "standard_error": 0.035, "cells": 6}, "youngs_modulus_gpa": null, "refractive_index": {"mean": 3.613, "standard_error": 0.07, "cells": 6}, "static_dielectric_constant": {"mean": 16.109, "standard_error": 0.112, "cells": 2}, "tauc_gap_ev": {"mean": 0.756, "standard_error": 0.04, "cells": 6}, "mean_coordination": {"mean": 2.747, "standard_error": 0.013, "cells": 6}, "mean_bond_length_angstrom": {"mean": 2.549, "standard_error": 0.009, "cells": 6}, "formation_energy_ev_per_atom": {"mean": -0.042, "standard_error": 0.002, "cells": 6}, "reuss_lower_bound_on_youngs_modulus_gpa": null, "neighbours": {"Ge": {"Ge": {"number": 0.378, "median_distance_angstrom": 2.532}, "Se": {"number": 1.455, "median_distance_angstrom": 2.402}, "Te": {"number": 1.82, "median_distance_angstrom": 2.635}}, "Se": {"Ge": {"number": 2.153, "median_distance_angstrom": 2.402}}, "Te": {"Ge": {"number": 1.772, "median_distance_angstrom": 2.635}, "Te": {"number": 0.465, "median_distance_angstrom": 2.795}}}, "spectrum": {"note": "Near and below the gap it includes the defect states that so fast a quench leaves. There one cell's transition can dominate, and so coarse a mesh can exaggerate it.", "photon_energy_ev": [0.3, 0.8, 1.3, 1.8, 2.3, 2.8, 3.3, 3.8], "epsilon_2": [0.0, 0.471, 3.779, 7.588, 9.447, 10.316, 10.727, 10.958]}, "each_cells_hse06_gap_between_levels_at_gamma_ev": [1.096, 1.035, 0.657, 1.024, 0.567, 0.825], "hse06_shift_of_the_spectrum_ev": 0.358, "each_cells_refractive_index": [3.522, 3.474, 3.675, 3.393, 3.801, 3.792], "notes_on_the_results": {"why_null": "Values of youngs_modulus_gpa and reuss_lower_bound_on_youngs_modulus_gpa that aren't known to be sound are left out.", "remarks": ["Cell 1 gave no response to a field. The electrons didn't reach self-consistency.", "Cell 3 gave no response to a field. As VASP had left it, its gap in r²SCAN is under 0.25 eV, which is too narrow for a finite field.", "HSE06's highest filled and lowest empty levels at Γ may be a defect's.", "HSE06's shift is how much further apart it puts the six levels on each side of the gap, on average, than r²SCAN does.", "Tauc's line is fitted to the cells' mean r²SCAN spectrum of independent electrons, raised by HSE06's shift, where α is 100,000 to 400,000 cm⁻¹.", "The cells that have a spectrum have a mean density of 5.040 g/cm³.", "These cells' mean spectrum absorbs at the index's wavelength (α is about 5,000 cm⁻¹, before any cap), so that figure is the real part.", "The index depends on the place and the shape of its cut. With a linear ramp from 0.2 eV below the cut to 0.2 eV above it, in place of the cap, it would be 3.648."]}, "run_times": ["melt and quench on a learned NEP in LAMMPS, and an anneal on PET-MAD-S 1.6, 6 runs (100 atoms): 743 to 975 s each on 4 vCPUs (AMD EPYC, Intel Xeon).", "r²SCAN+rVV10 relaxation in our DFT code, 6 runs (100 atoms): 68 to 236 s each on 8 vCPUs (AMD EPYC).", "r²SCAN optical spectrum and HSE06 levels in our DFT code, 6 runs (100 atoms): 117 to 286 s each on 16 vCPUs (AMD EPYC, Intel Xeon)."]}